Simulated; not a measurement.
{"formula": "NaTlCaO3", "space_group": "P2_1/m", "property": "effective masses", "method": {"name": "r²SCAN without spin–orbit coupling or phonons, as the bare bands' conductivity masses, averaged over each edge's carriers at 300 K", "program": "The DFT code and BoltzTraP2 26.3.1", "known_error": "In our tests against HSE06 with spin–orbit coupling, r²SCAN's mean masses were 8% off for the electrons of 12 semiconductors and 13% off for the holes of nine, which were mostly too light."}, "notes": ["A carrier's mass is the harmonic mean over directions.", "The distance to the next band is the least at one k-point, among the states within 0.1 eV of the edge.", "Coordinates of k are in the reciprocal axes of the conventional cell.", "The remaining notes are on the crystal's structure and ground state.", "The gap in r²SCAN is typically 20 to 30% too narrow, by our tests."], "values": {"electron_mass_mₑ": 0.34, "electron_masses_by_direction_mₑ": {"at 5° from the normal to the bc plane": 0.3, "along b": 0.33, "at 5° from c": 0.4}, "electron_density_of_states_mass_mₑ": 0.33, "effective_density_of_conduction_states_at_300_K_per_cm3": 4.7e+18, "conduction_bottom_at": "Γ", "distance_to_the_next_conduction_band_eV": 1.6, "hole_mass_mₑ": 1.9, "hole_masses_by_direction_mₑ": {"at 10° from the normal to the bc plane": 0.99, "along b": 3.2, "at 10° from c": 3.8}, "hole_density_of_states_mass_mₑ": 2.2, "effective_density_of_valence_states_at_300_K_per_cm3": 7.9e+19, "valence_top_at": "zone-boundary point k = (0, 0, 0.5)", "distance_to_the_next_valence_band_eV": 0.16}, "structure": {"cell": {"a": 5.795, "b": 3.421, "c": 8.281, "beta": 90.42}, "sites": [["Na", "2e", 0.2466, 0.25, 0.0029], ["Tl", "2e", 0.5833, 0.25, 0.6807], ["Ca", "2e", 0.9186, 0.25, 0.3256], ["O", "2e", 0.261, 0.25, 0.5024], ["O", "2e", 0.579, 0.25, 0.1826], ["O", "2e", 0.9132, 0.25, 0.8133]], "relaxed_in": "r²SCAN", "starting_structure": "a calculated one from the Alexandria database"}, "ground_state": {"method": "r²SCAN", "program": "dft", "energy_above_hull_meV_per_atom": 25, "magnetic_order": "none"}, "run_times": {"this_property": ["r²SCAN single point with band energies (12 atoms, 60 k-points, bands at 92 k-points): 26 s on 4 vCPUs (Intel Xeon).", "r²SCAN single point with band energies, 4 runs (12 atoms, 60 k-points): from 7 s (bands at 262 k-points) to 14 s (bands at 320 k-points) on 16 vCPUs (Intel Xeon), summing to 40 s.", "BoltzTraP2, band interpolation and Boltzmann transport (12 atoms, 5 bands, 610 irreducible k-points): 6 s on 4 vCPUs (AMD EPYC).", "Together these used 13 vCPU-minutes."]}}